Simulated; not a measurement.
{"formula": "AgFeSe2", "space_group": "I-42d", "property": "relaxed structure and ground state", "method": {"name": "vdW-DF3-opt2", "program": "VASP 6.6.1", "in_general": "The crystal is relaxed with density functional theory in VASP, a plane-wave PAW code, using vdW-DF3-opt2, a nonlocal van der Waals functional, with spin. DFT starts from a learned potential's guess (PET-MAD or PET-OMat) where that lies near the starting structure, and from the starting structure too where the guess goes far. A few collinear magnetic orders are tried wherever a moment survives, and the relaxation keeps the starting symmetry unless such an order lowers it. All this is at 0 K, for perfectly ordered crystals, without zero-point energy, spin–orbit coupling or a Hubbard U. VASP gives the energies, forces and stresses, and our own optimiser moves the atoms and the cell, with the stress corrected for the finite cutoff.", "caveats": ["This functional's exchange is a GGA's, which makes a magnetic insulator's gap far too narrow, or closes it. In our test rev-vdW-DF2 gave NiCl₂ 1.0 eV, where HSE06 gave 4.2.", "The ground state's runs didn't search the filling of the open d or f shell, so a state of lower energy, perhaps with a gap, may have been missed."]}, "notes": ["This functional's exchange is a GGA's, which makes a magnetic insulator's gap far too narrow, or closes it. In our test rev-vdW-DF2 gave NiCl₂ 1.0 eV, where HSE06 gave 4.2."], "caution": "Some of these results are doubtful; see the notes after them.", "structure": {"cell": {"a": 5.862, "c": 10.856}, "sites": [["Ag", "4a", 0, 0, 0], ["Fe", "4b", 0, 0, 0.5], ["Se", "8d", 0.2914, 0.25, 0.125]], "relaxed_in": "vdW-DF3-opt2", "starting_structure": "a calculated one from the Alexandria database", "before_relaxation": {"space_group": "I-42d", "cell": {"a": 5.92, "c": 11.084}, "sites": [["Ag", "4a", 0, 0, 0], ["Fe", "4b", 0, 0, 0.5], ["Se", "8d", 0.2869, 0.25, 0.125]]}}, "values": {"volume_Å3_per_atom": 23.32, "density_g_per_cm3": 5.73, "formation_energy_eV_per_atom": -0.117, "band_gap_eV": 0.0, "magnetic_order": "antiferromagnetic", "net_spin_moment_μB_per_formula_unit": 0.0, "largest_atomic_spin_moment_μB": 2.99}, "notes_on_the_results": {"notes": ["Relaxed AgFeSe₂: space group I-42d, 8 atoms in the primitive cell, 23.32 Å³ per atom, 5.73 g/cm³", "Neighbours: Ag has 4 Se at 2.63 Å [AgSe₄ tetrahedron, angles 105 to 118°]. Fe has 4 Se at 2.34 Å [FeSe₄ tetrahedron]. Se has 2 Fe at 2.34 Å (117° apart) and 2 Ag at 2.63 Å. The shortest Ag–Ag distance is 3.99 Å, Ag–Fe 3.99 Å and Fe–Fe 3.99 Å.", "Formation energy: −0.117 eV per atom, from fcc Ag (space group Fm-3m), ferromagnetic bcc Fe (space group Im-3m) and trigonal Se (space group P3_121).", "Magnetism: undecided, since the states that were compared may fill their orbitals differently. The results here are for the one that ends lowest, which is antiferromagnetic, with no net moment. Spins are opposed in all of the Fe–Fe pairs at 3.99 Å. The spins form alternating (001) layers, 2.7 Å apart. The moments within atomic spheres, whose radii are about 0.4 of each atom's shortest bond and so grow with it, are Fe ±2.99 μB.", "This is the lowest state found from 11 collinear starts. On the structure relaxed from parallel spins, rougher runs with fewer k-points give the states these energies in meV per Fe, by the share of Fe–Fe pairs that are opposed: this order (all at 3.97 Å and none at 5.86 Å), −406; 3/4 at 3.97 Å and half at 5.86 Å, −324; half at 3.97 Å and all at 5.86 Å, −211; half at 3.97 Å and none at 5.86 Å, −192; parallel, 0. With each relaxed and with the full k-points, this state lies 411 meV per Fe below parallel spins. The list leaves out further states, from −86 up.", "The starting symmetry leaves electrons in a partly filled degenerate level, which this order's lower symmetry splits. Parallel spins weren't found with it split alike, so the difference between the two isn't a coupling of spins alone, and isn't counted as one.", "Band gap (vdW-DF3-opt2): none, or under 0.05 eV, as the valence and conduction bands touch or nearly do. The density of states at the Fermi level, averaged over about 0.1 eV, is 0.07 per eV per atom."]}, "run_times": {"this_calculation": ["The learned potential PET-OMat, first guess at the structure, which DFT may not use (8 atoms): 9 s on 4 vCPUs (AMD EPYC).", "VASP, vdW-DF3-opt2 single point, 12 runs (8 atoms): from 45 s (147 k-points, light settings) to 3.7 min (245 k-points, spin-polarised) on 16 vCPUs, summing to 19 min.", "VASP, vdW-DF3-opt2 single point, 4 runs (16 atoms, 64 k-points, spin-polarised, light settings): 3.2 to 4.7 min each on 32 vCPUs, summing to 15 min.", "The learned potential PET-OMat, finite-difference Hessian to precondition DFT's relaxation, 2 runs (8 atoms): 10 s each on 4 vCPUs (AMD EPYC).", "VASP, vdW-DF3-opt2 relaxation, 2 runs (8 atoms, spin-polarised): 4.0 min (75 k-points, 4 steps) and 9.6 min (5×5×5 k-mesh, 5 steps) on 16 vCPUs.", "VASP, vdW-DF3-opt2 single point with band energies (8 atoms, 5×5×5 k-mesh, bands at 433 k-points, spin-polarised): 12 min on 16 vCPUs (Intel Xeon).", "Together these used 20 vCPU-hours."]}}